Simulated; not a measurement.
{"formula": "BiScS3", "space_group": "R3c", "property": "lattice thermal conductivity", "of": {"temperature_K": 300}, "method": {"name": "the phonons' Boltzmann equation with three-phonon, four-phonon and isotope scattering, and wave-like tunnelling between branches, on forces from r²SCAN", "program": "The DFT code, phono3py 4.13 and FourPhonon 1.3, with our own scripts for the force constants", "known_error": "In our test of r²SCAN near 300 K on 44 crystals that are bonded in three dimensions, it lay typically 13% above single crystals' measured values and 50% above polycrystals', and one in ten was off by a factor of 2."}, "notes": ["The crystal is taken as perfectly ordered, and any mixing of its elements on one kind of site, as in a solid solution, would usually lower the conductivity, and greatly if their masses differ widely.", "The conductivity is a mean over directions, for the perfect lattice as it is at 0 K, whether or not that survives to this temperature.", "The force constants were fitted to the forces in 142 randomly displaced supercells, with Born charges found by perturbation theory with r²SCAN.", "The strongest bonds set the cubic forces' share, which says little of a loosely held atom.", "The carriers' medians are weighted by the heat that each mode carries, and that of the free path needn't be the product of the other two. These medians follow whichever modes still carry the heat, so more scattering can raise them.", "Branches are counted from the lowest at each wavevector.", "The phonons' mesh has 1,089 wavevectors, and a listed mode's share of the heat is that of all its equivalent wavevectors together. The modes nearest Γ also stand for the longer waves that the mesh misses, so their shares, and those of the lowest frequencies, depend on the mesh.", "Tunnelling between branches is in the conductivity, and is left out of the shares of the heat and of the medians.", "The grains' walls are taken to scatter every phonon. The values by axis within one grain have the bulk crystal's tunnelling.", "Wavevectors q are in the reciprocal axes of the conventional cell.", "The vibrations are calculated without spin–orbit coupling, which can shift them with such heavy atoms.", "The remaining notes are on the crystal's structure and ground state.", "Without spin–orbit coupling, the gap in r²SCAN of a compound of Pb, Bi or Po can be far wider than the real one, as it is in PbTe and Bi₂Te₃.", "With spin–orbit coupling a gap in r²SCAN is usually too narrow, so it needn't be nearer the real one than the gap without."], "values": {"conductivity_W_per_m_K": 2.2, "conductivity_by_axis_W_per_m_K": {"a": 2.1, "b": 2.1, "c": 2.6}, "isotopically_pure_conductivity_W_per_m_K": 2.2, "conductivity_in_100_nm_grains_W_per_m_K": 1.5, "conductivity_by_axis_within_one_100_nm_grain_W_per_m_K": {"a": 1.5, "b": 1.5, "c": 1.7}, "frequency_below_which_heat_is_carried_in_100_nm_grains_cm-1": {"50%": 42, "90%": 182}, "percent_of_heat_by_the_lowest_three_branches_in_100_nm_grains": 62, "lattice_thermal_diffusivity_mm2_per_s": 1.4, "isochoric_heat_capacity_MJ_per_m3_K": 1.6, "heat_carriers": {"median_free_path_nm": 53, "median_speed_km_per_s": 1.9, "median_lifetime_ps": 22, "percent_of_heat_capacity_that_carries_half_the_heat": 0.5}, "frequency_below_which_heat_is_carried_cm-1": {"50%": 32, "90%": 150}, "percent_of_heat_by_frequency_cm-1": {"0 to 20": 23, "20 to 40": 42, "40 to 60": 13, "60 to 80": 5, "80 to 100": 0, "100 to 120": 4, "120 to 140": 3, "140 to 160": 2, "160 to 180": 2, "180 to 200": 2, "over 200": 5}, "percent_of_heat_by_branch": {"1": 31, "2": 23, "3": 22, "4": 1, "5": 1, "6": 4, "7 to 30": 18}, "modes_that_carry_the_most_heat": [{"branch": 3, "at": "q = (1/11, 0, 0)", "equivalent_wavevectors": 6, "frequency_cm-1": 23, "speed_km_per_s": 4.3, "lifetime_ps": 44, "percent_of_heat": 6.7}, {"branch": 1, "at": "q = (1/11, 0, 1/3)", "equivalent_wavevectors": 6, "frequency_cm-1": 18, "speed_km_per_s": 2.1, "lifetime_ps": 130, "percent_of_heat": 4.7}, {"branch": 3, "at": "q = (0, 0, 1/3)", "equivalent_wavevectors": 2, "frequency_cm-1": 26, "speed_km_per_s": 3.9, "lifetime_ps": 71, "percent_of_heat": 4.2}, {"branch": 1, "at": "q = (1/11, 0, 0)", "equivalent_wavevectors": 6, "frequency_cm-1": 11, "speed_km_per_s": 2.1, "lifetime_ps": 120, "percent_of_heat": 4.2}, {"branch": 1, "at": "q = (0, 1/11, 1/3)", "equivalent_wavevectors": 6, "frequency_cm-1": 18, "speed_km_per_s": 2.1, "lifetime_ps": 95, "percent_of_heat": 3.5}, {"branch": 2, "at": "q = (1/11, 0, 0)", "equivalent_wavevectors": 6, "frequency_cm-1": 13, "speed_km_per_s": 2.5, "lifetime_ps": 67, "percent_of_heat": 3.3}, {"branch": 3, "at": "q = (1/11, 0, 1/3)", "equivalent_wavevectors": 6, "frequency_cm-1": 35, "speed_km_per_s": 3.7, "lifetime_ps": 22, "percent_of_heat": 2.6}, {"branch": 2, "at": "q = (0, 1/11, 1/3)", "equivalent_wavevectors": 6, "frequency_cm-1": 19, "speed_km_per_s": 2.2, "lifetime_ps": 63, "percent_of_heat": 2.5}], "heat_capacity_weighted_anharmonic_linewidth_percent_of_frequency": 3.8, "cubic_forces_at_classical_thermal_displacements_percent_of_harmonic": 21, "four_phonon_percent_of_heat_carrying_phonons_scattering": 10, "tunnelling_percent_of_conductivity": 16}, "structure": {"cell": {"a": 6.83, "c": 17.834}, "sites": [["Bi", "6a", 0, 0, 0], ["Sc", "6a", 0, 0, 0.1996], ["S", "18b", 0.0614, 0.3481, 0.2727]], "relaxed_in": "r²SCAN", "starting_structure": "a calculated one, made by putting other elements into a structure from the Materials Project or the Crystallography Open Database and relaxing it with the learned potential PET-OMat"}, "ground_state": {"method": "r²SCAN", "program": "dft", "energy_above_hull_meV_per_atom": 38, "magnetic_order": "none"}, "notes_on_the_results": {"notes": ["The conductivity would be 10% higher without four-phonon scattering, and unchanged in the relaxation-time approximation.", "Our own correction for the longest sound waves, which phono3py's mesh samples poorly, gives 13% of the conductivity.", "Tunnelling isn't calculated again for the mean values without four-phonon scattering, with one isotope of each element and in grains, but is held at 0.37 W/(m K).", "By the fitted force constants, the lowest optical mode at Γ is 52 cm⁻¹, moving the atoms mostly perpendicular to c, with 83% of its kinetic energy on Bi; and the lowest mode of the waves that double the cell, at q = (0, 1/2, 1), is 40 cm⁻¹, moving the atoms mostly perpendicular to c, with 95% of its kinetic energy on Bi. Under 40 cm⁻¹ the fit can be off by tens of cm⁻¹, and can hide a weak instability.", "A separate calculation of its harmonic spectrum, by frozen waves, found no imaginary mode at its own wavevectors."]}, "run_times": {"this_property": ["Drawing of randomly displaced supercells: 2 s on 4 vCPUs (AMD EPYC).", "r²SCAN single point, 114 runs: from 9 s (40 atoms, 9 k-points) to 24 s (50 atoms, 12 k-points) on 16 vCPUs (AMD EPYC), summing to 28 min.", "r²SCAN single point, 32 runs (30 atoms): from 24 s (9 k-points) to 40 s (12 k-points) on 4 vCPUs (AMD EPYC), summing to 16 min.", "r²SCAN DFPT permittivity and Born charges with their ground state (10 atoms, 4×4×4 k-mesh, further k-points of its own for the field's response): 18 s on 16 vCPUs (AMD EPYC).", "phono3py and FourPhonon, phonon Boltzmann transport with three-phonon scattering and randomly sampled four-phonon processes, after a fit of force constants to given forces (10 atoms, 1,089 three-phonon q-points): 6.0 min on 16 vCPUs (Intel Xeon).", "Together these used 10 vCPU-hours."]}}